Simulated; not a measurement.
{"formula": "ZnInGaTe2Se2", "space_group": "C2", "property": "band gap", "method": {"name": "HSE06, without phonons or spin–orbit coupling, but for the values that name the coupling", "program": "dft", "known_error": "In our tests on 150 semiconductors to which it gave 1 to 4 eV, HSE06 missed the measured gap by 0.3 eV on average, and was up to about 1 eV too narrow in ionic ones."}, "notes": ["The change that spin–orbit coupling makes to the gap is from HSE06 made self-consistent with it.", "In our tests on 16 gaps under 4 eV, HSE06 with the coupling was 0.2 eV narrower than measured on average, and it can be 1 eV narrower in an ionic crystal.", "Coordinates of k are in the reciprocal axes of the conventional cell."], "values": {"band_gap_eV": 1.75, "gap_type": "indirect, but nearly direct", "valence_top_at": "Γ", "conduction_bottom_at": "zone-boundary point k = (1, 0, −0.5)", "least_direct_gap_eV": 1.76, "least_direct_gap_at": "Γ", "band_gap_with_spin_orbit_eV": 1.59, "gap_type_with_spin_orbit": "direct, or nearly so", "least_direct_gap_with_spin_orbit_eV": 1.59}, "structure": {"cell": {"a": 8.259, "b": 11.351, "c": 5.954, "beta": 133.82}, "sites": [["Zn", "2a", 0, 0, 0], ["In", "2a", 0, 0.503, 0], ["Ga", "2b", 0, 0.7655, 0.5], ["Te", "4c", 0.2184, 0.1463, 0.4764], ["Se", "4c", 0.2372, 0.8701, 0.9943]], "relaxed_in": "r²SCAN+rVV10", "starting_structure": "a calculated one from the Open Quantum Materials Database"}, "ground_state": {"method": "r²SCAN+rVV10", "program": "dft", "energy_above_hull_meV_per_atom": 28, "band_gap_eV": 1.32, "band_gap_with_spin_orbit_eV": 1.19, "magnetic_order": "none"}, "run_times": {"this_property": ["HSE06 single point with band energies (7 atoms, 75 k-points, bands at 4 k-points): 34 s on 16 vCPUs (AMD EPYC).", "HSE06 single point (7 atoms, 16 k-points): 7 s on 16 vCPUs (AMD EPYC).", "HSE06+SOC single point (7 atoms, 16 k-points): 45 s on 16 vCPUs (AMD EPYC).", "Together these used 23 vCPU-minutes."]}}